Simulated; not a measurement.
{"formula": "Ba2CaAl2As4", "space_group": "C2/m", "property": "point defect", "of": {"defect": "Li on Ca's site"}, "method": {"name": "DD-RSH-CAM supercell at one k-point, with the atoms held where r²SCAN+rVV10 left them after a search in PBEsol, and corrected for its size", "program": "VASP 6.6.1, with our DFT code for the band gap and the permittivities, our DFT code for the step to the valence-band top, and pydefect 0.10.1 for the correction", "known_error": "Four deep acceptors' levels were 0.4 to 1.2 eV deeper than measured. Any check of this hybrid's levels against measurement, here or in the notes, used r²SCAN's step from the supercell's highest filled level to the valence-band top. None was repeated with the hybrid's own step, which is used here. That step is calculated in our DFT code, and is taken to be the same in VASP."}, "notes": ["Charges from +1 to −1 were calculated, in a supercell of 54 atoms whose images lie 11.0 Å apart. There, at one mean-value k-point, away from Γ, VASP relaxed ten defect structures with PBEsol, and then, with r²SCAN+rVV10, the best at each charge that the defect held. A relaxation stops, often at its first step in the second functional, once it is predicted to gain under 4 meV more in the first or 8 meV in the second, and that gain is counted. One that runs out of steps may have up to 50 meV left. The size correction (after Kumagai and Oba) uses a static permittivity of 15.1 to 17.9 by axis.", "This Li has no valence electron left to give once the defect's charge is −1, so at +1 the further holes are on the host's atoms. Only the nearest neighbours are listed, so longer bonds may be left out."], "caution": "Some of these results are doubtful; see the notes after them.", "values": {"host_band_gap_eV": 0.9, "stable_charges": [1, -1], "further_charges_may_be_stable": true, "transition_levels": [{"charges": "+1/-1", "above_valence_band_eV": 0.05, "below_conduction_band_eV": 0.86}]}, "structure": {"cell": {"a": 15.914, "b": 4.129, "c": 7.767, "beta": 109.65}, "sites": [["Ba", "4i", 0.1235, 0, 0.5445], ["Ca", "2a", 0, 0, 0], ["Al", "4i", 0.3296, 0, 0.0231], ["As", "4i", 0.2106, 0, 0.181], ["As", "4i", 0.475, 0, 0.2502]], "relaxed_in": "r²SCAN+rVV10", "starting_structure": "a calculated one from the Alexandria database"}, "ground_state": {"method": "r²SCAN+rVV10", "program": "our DFT code", "energy_above_hull_meV_per_atom": 5, "magnetic_order": "none"}, "notes_on_the_results": {"notes": ["VASP then ran DD-RSH-CAM on three of the defect's structures and on the perfect cell, with the atoms held. Those are the states that were stable in r²SCAN or might become so, and the hybrid hasn't tested any other charge. The valence-band top is the perfect cell's highest level, moved by DD-RSH-CAM's own step from its k-point to the true top, and the gap of 0.9 eV is DD-RSH-CAM's by our DFT code. The step from the perfect cell's highest filled level to the valence-band top is 0.07 eV, by two DD-RSH-CAM runs in our DFT code on r²SCAN+rVV10's structures: the perfect supercell at its one k-point, and the crystal's own cell on a k-mesh. Having only one k-point shifts that level, usually downwards through the exact exchange, and counting the step from it cancels that error. DD-RSH-CAM's share of exact exchange falls from 100% at short range to 11% at long range, which is the inverse of the crystal's electronic permittivity, and is half way between at 0.4 Å.", "As the Fermi level rises through the gap, the defect's charge goes from +1 to −1. (+1/−1) lies 0.05 eV above the valence-band top and 0.86 eV below the conduction-band bottom. It takes more than one electron at once, but there the charge 0 lies 0.01 eV higher by a hydrogen-like estimate, so near that a negative U isn't shown.", "Counting from the valence-band top, the study from r²SCAN+rVV10's energies, in HSE06's gap of 0.8 eV, has (0/−1) shallow, about 0.035 eV from the valence-band top by a hydrogen-like model.", "At a charge of −1, it has 6 As at 2.88 to 3.23 Å and 4 Al at 3.39 to 3.44 Å, where Ca had 6 As at 2.95 to 3.17 Å and 4 Al at 3.46 Å. At a charge of +1, it has 5 As at 2.58 to 3.30 Å and 4 Al at 3.10 to 3.50 Å, where Ca had 6 As at 2.95 to 3.17 Å and 4 Al at 3.46 Å (of which 1 As is now 3.75 Å away), and lies 0.5 Å off the site, and one Al atom has moved 1.4 Å off its site, and two As have formed a bond of 2.57 Å.", "In DD-RSH-CAM some of the charge is in a band at a charge of 0, so that state is left out.", "These further numbers aren't settled. A state at a charge of 0 isn't counted, since some of the charge is in a band. If it is counted, then by DD-RSH-CAM's own states, at +1, 0 and −1, (0/−1) lies 0.28 eV above the valence-band top. The energy of so spread a hole depends on the cell. At its one k-point, the perfect crystal's highest filled level lies 0.07 eV below the valence-band top, and the hole gains up to 0.18 eV by exchange with itself.", "A charge of 0 came out stable in r²SCAN, and here its energy is only an estimate, so the level that skips it may be false.", "The level (+1/−1) lies so near the valence-band top that the charge +1 may not be stable.", "The remaining notes are on the crystal's structure and ground state.", "At its size, the gap in r²SCAN+rVV10 is typically 20 to 40% too narrow, by our tests, and can be under half the real one."]}, "run_times": {"this_property": ["Our DFT code, r²SCAN DFPT permittivity and Born charges with their ground state (9 atoms, 160 k-points, further k-points of its own for the field's response): 68 s on 16 vCPUs (AMD EPYC).", "Our DFT code, RPA@r²SCAN dielectric matrix at one q-point with its ground state (9 atoms, 3 k-points, 1,002 empty bands, 150 eV screening cutoff): 9 s on 16 vCPUs (AMD EPYC).", "Our DFT code, DD-RSH-CAM single point (9 atoms, 80 k-points): 4.1 min on 16 vCPUs (Intel Xeon).", "Our DFT code, DD-RSH-CAM's screened stand-in single point with band energies (9 atoms, 80 k-points, bands at 2 k-points): 88 s on 16 vCPUs (AMD EPYC).", "Our DFT code, r²SCAN single point, 2 runs (9 atoms): 9 s (48 k-points) and 16 s (160 k-points) on 4 vCPUs (AMD EPYC).", "Our DFT code, r²SCAN single point with band energies (9 atoms, 96 k-points, bands at 178 k-points): 15 s on 16 vCPUs (AMD EPYC).", "Our DFT code, r²SCAN single point with band energies, 2 runs (9 atoms, 96 k-points): 19 s (bands at 32 k-points) and 19 s (bands at 26 k-points) on 4 vCPUs (AMD EPYC).", "Our DFT code, HSE06 single point with band energies (9 atoms, 80 k-points, bands at 2 k-points): 2.4 min on 16 vCPUs (AMD EPYC).", "Our DFT code, r²SCAN single point with band energies (9 atoms, 80 k-points, bands at 4 k-points): 10 s on 4 vCPUs (AMD EPYC).", "Our DFT code, r²SCAN DFPT Γ-point phonons, permittivity and Born charges with their ground state (9 atoms, 160 k-points, further k-points of its own for the field's response): 95 s on 16 vCPUs (AMD EPYC).", "pydefect, finite-size charge corrections, 11 runs: 2 s each on 4 vCPUs (Intel Xeon), summing to 22 s.", "Our DFT code, DD-RSH-CAM single point of the perfect supercell for the step to the valence-band top (54 atoms, 1 k-point): 37 s on 16 vCPUs (Intel Xeon).", "Our DFT code, DD-RSH-CAM single point with band edges for the step to the valence-band top (9 atoms, 112 k-points): 15 s on 16 vCPUs (Intel Xeon).", "Its runs, timed or not, include those on the perfect crystal, and the semilocal search for the defect's structures."]}}